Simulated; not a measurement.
{"formula": "Hf3Zn2Al", "space_group": "P4/mmm", "property": "electric field gradients and quadrupole couplings", "method": {"name": "r²SCAN", "program": "dft", "known_error": "In our tests on 74 crystals, 83 quadrupole couplings of various elements lay typically 10% from the measured ones, and within 25% four times in five, though small ones can be far off."}, "notes": ["The gradients are for atoms at rest. Vzz is the tensor's principal value of largest size. A coupling is the size of eQVzz/h, for the isotope's tabulated quadrupole moment Q (Stone, IAEA, INDC(NDS)-0833, 2021). A site's number counts its element's sites in the structure's order.", "Spin–orbit coupling is left out, which can move the gradients at and beside Hf. In our tests it moved some heavy elements' by next to nothing, and Bi's in Bi₂Se₃ by over half."], "caution": "Some of these results are doubtful; see the notes after them.", "structure": {"cell": {"a": 3.067, "c": 11.463}, "sites": [["Hf", "1a", 0, 0, 0], ["Hf", "2g", 0, 0, 0.3273], ["Zn", "2h", 0.5, 0.5, 0.1623], ["Al", "1d", 0.5, 0.5, 0.5]], "relaxed_in": "r²SCAN", "starting_structure": "a calculated one from the Alexandria database"}, "values": {"sites": {"Hf1": {"Vzz_1e21_V_per_m2": 10.2, "asymmetry": 0.0, "isotope": "177Hf", "quadrupole_coupling_size_MHz": 834, "highest_NQR_line_MHz": 179}, "Hf2": {"Vzz_1e21_V_per_m2": 10.9, "asymmetry": 0.0, "isotope": "177Hf", "quadrupole_coupling_size_MHz": 889, "highest_NQR_line_MHz": 190}, "Zn": {"Vzz_1e21_V_per_m2": -1.89, "asymmetry": 0.0, "isotope": "67Zn", "quadrupole_coupling_size_MHz": 5.56, "highest_NQR_line_MHz": 1.67}, "Al": {"Vzz_1e21_V_per_m2": -2.16, "asymmetry": 0.0, "Vzz_axis": "along c", "isotope": "27Al", "quadrupole_coupling_size_MHz": 7.65, "highest_NQR_line_MHz": 2.3}}}, "ground_state": {"method": "r²SCAN", "program": "dft", "energy_above_hull_meV_per_atom": 70, "magnetic_order": "none"}, "notes_on_the_results": {"notes": ["By Löwdin's projections, Al's p orbital along the axis of Vzz holds 0.94 electrons, and the two across it 0.76 each on average. These counts move charge from anions to cations, so they compare only between sites with like neighbours, and to about 0.03 electron. In our tests an imbalance of under 0.2 electron followed the gradient poorly.", "At Hf1, Hf2 and Zn, a coarser mesh of k-points may change the gradient by up to a quarter, or by 0.04 × 10²¹ V/m² where it is small."]}, "run_times": {"this_property": ["r²SCAN single point with electric field gradients (6 atoms, 3,610 k-points): 14 s on 16 vCPUs (AMD EPYC).", "r²SCAN single point with electric field gradients (6 atoms, 1,734 k-points): 36 s on 4 vCPUs (AMD EPYC).", "r²SCAN single point (6 atoms, 768 k-points): 23 s on 4 vCPUs (AMD EPYC).", "Together these used 7.7 vCPU-minutes."]}}